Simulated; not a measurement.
{"formula": "Na2Ga2GeS6", "space_group": "Fdd2", "property": "the gap and the moments in a hybrid functional", "method": {"name": "a hybrid functional, starting from the crystal as relaxed in r²SCAN", "program": "dft", "settings": {"hybrid": "r2SCAN0"}, "run_in": "r²SCAN0", "as_run": ["The DFT code calculated the crystal as relaxed in r²SCAN, with no atom moved, in r²SCAN0, which has 25% exact exchange at every range, with the rest of exchange and correlation from r²SCAN."], "in_general": "Bands and any moments are made self-consistent in the hybrid from the ground state's magnetic order, with atoms held and without spin–orbit coupling. The less a crystal screens, the more exact exchange it needs. In our tests against 125 nonmagnetic solids' measured gaps, HSE06 was mostly nearer where PBE0 gave under 5 eV, which averaged 0.5 too wide. PBE0 was nearer above. Beyond 6.5 eV both fell short. The DFT code gives the levels and the moments, and our own scripts find the band edges among them."}, "notes": ["The DFT code calculated the crystal as relaxed in r²SCAN, with no atom moved, in r²SCAN0, which has 25% exact exchange at every range, with the rest of exchange and correlation from r²SCAN."], "structure": {"cell": {"a": 12.588, "b": 22.667, "c": 7.322}, "sites": [["Na", "16b", 0.0834, 0.2049, 0], ["Ga", "16b", 0.1092, 0.1171, 0.538], ["Ge", "8a", 0, 0, 0.2536], ["S", "16b", 0.0502, 0.4251, 0.5806], ["S", "16b", 0.0643, 0.3612, 0.0689], ["S", "16b", 0.1109, 0.2735, 0.6763]], "relaxed_in": "r²SCAN", "starting_structure": "a measured one from the Crystallography Open Database"}, "values": {"band_gap_by_r²SCAN0_in_eV": 4.85}, "notes_on_the_results": {"notes": ["Band gap (r²SCAN0): 4.85 eV, direct, at Γ. r²SCAN's own gap is 3.25 eV, and direct."]}, "run_times": {"this_calculation": ["r²SCAN0 single point with band energies (22 atoms, 15 k-points, bands at 5 k-points): 43 s on 16 vCPUs (AMD EPYC)."]}}